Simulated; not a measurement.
{"formula": "Ag6PdF8", "space_group": "P-31m", "property": "Bader charges", "method": {"name": "r²SCAN, with Bader's analysis of the density", "program": "our DFT code", "known_error": "In our tests on over 100 crystals, our DFT code's and VASP's mean charges of an element differed by 0.01 e in the median, and by about 0.3 e at most, in perchlorates, where our DFT code's match a calculation with all the electrons."}, "notes": ["A Bader charge is not an oxidation state: in a salt it's usually smaller, and in an alloy it also counts how the atoms share the space.", "Our own script averages the atoms' charges, and gives any maximum of the density on a bond between two like atoms of a non-metal or metalloid to those atoms.", "The remaining notes are on the crystal's structure and ground state.", "r²SCAN can choose the wrong magnetic order, or give one to a crystal that really has none."], "caution": "The crystal's structure or ground state is in some doubt; see the notes after the results.", "values": {"mean_charges_e": {"Ag": 0.76, "Pd": 1.22, "F": -0.72}, "mean_basin_volumes_Å3": {"Ag": 17.9, "Pd": 14.1, "F": 12.1}}, "structure": {"cell": {"a": 7.155, "c": 4.918}, "sites": [["Ag", "6k", 0.3949, 0, 0.2622], ["Pd", "1a", 0, 0, 0], ["F", "2d", "1/3", "2/3", 0.5], ["F", "6k", 0.2629, 0, 0.7752]], "relaxed_in": "r²SCAN", "starting_structure": "a calculated one from the Alexandria database"}, "ground_state": {"method": "r²SCAN", "program": "our DFT code", "energy_above_hull_meV_per_atom": 52, "magnetic_order": "antiferromagnetic"}, "notes_on_the_results": {"notes": ["The remaining notes are on the crystal's structure and ground state.", "The crystal's relaxation began in space group P-3 with 15 atoms in the primitive cell, and ended within 0.03 Å of the higher symmetry of space group P-31m.", "Without a U, the gap in r²SCAN of a compound with moments on an open d shell can be several times too narrow."]}, "run_times": {"this_property": ["Our DFT code, r²SCAN single point with Bader charges (30 atoms, 81 k-points, spin-polarised): 27 s on 16 vCPUs (AMD EPYC)."]}}